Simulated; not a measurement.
{"formula": "V5Si3", "space_group": "I4/mcm", "property": "relaxed structure and ground state", "method": {"name": "r²SCAN+D3", "program": "dft", "in_general": "The crystal is relaxed with density functional theory in a plane-wave PAW code, using r²SCAN+D3, with spin. That is r²SCAN, a meta-GGA functional, with the D3(BJ) correction for dispersion forces. DFT starts from a learned potential's guess (PET-MAD or PET-OMat) where that lies near the starting structure, and from the starting structure too where the guess goes far. A few collinear magnetic orders are tried wherever a moment survives, and the relaxation keeps the starting symmetry unless such an order lowers it. All this is at 0 K, for perfectly ordered crystals, without zero-point energy, spin–orbit coupling or a Hubbard U. D3 adds an attraction between pairs of atoms, whose strength goes by their elements and their numbers of neighbours. It is used with Becke–Johnson damping and without its three-body term. D4 has one, but its pair terms differ too, since they depend on charges and have other fitted numbers. In the binding between layers, chains or molecules, that difference outweighed the triples in about half of 38 crystals that we compared. For some elements the pairs' strength can change abruptly with the number of neighbours, which put steps of up to 75 meV per atom in the energies of their measured crystals as we scaled the cells. Such steps turned up with Cr, Mn, Fe, Co, Ni, Ge, Mo, Tc, Ru, Pd, In, Sn, W, Re, Tl and Pb, though seldom with some of them."}, "structure": {"cell": {"a": 9.298, "c": 4.665}, "sites": [["V", "4b", 0, 0.5, 0.25], ["V", "16k", 0.0746, 0.2245, 0], ["Si", "4a", 0, 0, 0.25], ["Si", "8h", 0.1661, 0.6661, 0]], "relaxed_in": "r²SCAN+D3", "starting_structure": "a measured one from the Crystallography Open Database", "before_relaxation": {"space_group": "I4/mcm", "cell": {"a": 9.429, "c": 4.756}, "sites": [["V", "4b", 0, 0.5, 0.25], ["V", "16k", 0.074, 0.223, 0], ["Si", "4a", 0, 0, 0.25], ["Si", "8h", 0.17, 0.67, 0]]}}, "values": {"volume_Å3_per_atom": 12.61, "density_g_per_cm3": 5.58, "formation_energy_eV_per_atom": -0.658, "band_gap_eV": 0.0, "magnetic_order": "none"}, "measured": ["Measured at an unlisted temperature: a = 9.429 Å and c = 4.756 Å (Acta Chemica Scandinavica 9, 1107, 1955; COD 1539602). The relaxed volume is 4.6% smaller. In the measured cell, the relaxed fractional coordinates put every atom within 0.06 Å of its measured place."], "notes_on_the_results": {"notes": ["Relaxed V₅Si₃: space group I4/mcm, 16 atoms in the primitive cell, 12.61 Å³ per atom, 5.58 g/cm³", "Neighbours: V1 has 10 V (2 at 2.33 and 8 at 2.90 Å) and 4 Si at 2.48 Å. V2 has 6 Si at 2.46 to 2.68 Å and 9 V at 2.64 to 3.11 Å. Si1 has 2 Si at 2.33 Å and 8 V at 2.49 Å. Si2 has 10 V at 2.46 to 2.68 Å.", "Formation energy: −0.658 eV per atom, from bcc V (space group Im-3m) and Si (space group Fd-3m).", "Magnetism: no moments. No lower state came from starting with parallel or opposed spins.", "Band gap (r²SCAN+D3): none, so it is a metal. The density of states at the Fermi level, averaged over about 0.1 eV, is 0.57 per eV per atom."]}, "run_times": {"this_calculation": ["r²SCAN+D3 single point, 6 runs (16 atoms): from 7 s (45 k-points, spin-polarised) to 13 s (160 k-points, spin-polarised, light settings) on 4 vCPUs (AMD EPYC), summing to 56 s.", "r²SCAN+D3 single point, 10 runs: from 5 s (16 atoms, 160 k-points, spin-polarised, light settings) to 14 s (32 atoms, 80 k-points, spin-polarised, light settings) on 16 vCPUs (AMD EPYC), summing to 92 s.", "r²SCAN+D3 relaxation (16 atoms, 180 k-points, 5 steps): 27 s on 16 vCPUs (Intel Xeon).", "r²SCAN+D3 single point with band energies (16 atoms, 320 k-points, bands at 129 k-points): 8 s on 16 vCPUs (AMD EPYC).", "s-dftd3, D3 dispersion energies at several volumes (16 atoms): 1 s on 4 vCPUs (Intel Xeon).", "Together these used 38 vCPU-minutes."]}}